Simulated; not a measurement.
{"formula": "K2O2", "space_group": "Cmce", "property": "relaxed structure and ground state", "method": {"name": "revPBE", "program": "dft", "in_general": "The crystal is relaxed with density functional theory in a plane-wave PAW code, using revPBE, a GGA functional, with spin. DFT starts from a learned potential's guess (PET-MAD or PET-OMat) where that lies near the starting structure, and from the starting structure too where the guess goes far. A few collinear magnetic orders are tried wherever a moment survives, and the relaxation keeps the starting symmetry unless such an order lowers it. All this is at 0 K, for perfectly ordered crystals, without zero-point energy, spin–orbit coupling, a Hubbard U or long-range dispersion forces."}, "notes": ["Its formula, as written here, counts as 2 formula units."], "structure": {"cell": {"a": 6.952, "b": 7.219, "c": 6.672}, "sites": [["K", "8e", 0.25, 0.1575, 0.25], ["O", "8f", 0, 0.0851, 0.5688]], "relaxed_in": "revPBE", "starting_structure": "a measured one from the Crystallography Open Database", "before_relaxation": {"space_group": "Cmce", "cell": {"a": 6.736, "b": 7.001, "c": 6.479}, "sites": [["K", "8e", 0.25, 0.16, 0.25], ["O", "8f", 0, 0.088, 0.566]]}}, "values": {"volume_Å3_per_atom": 20.93, "density_g_per_cm3": 2.19, "formation_energy_eV_per_atom": -0.925, "band_gap_eV": 2.38, "least_direct_gap_eV": 2.45, "magnetic_order": "none"}, "measured": ["Measured at an unlisted temperature: a = 6.736 Å, b = 7.001 Å and c = 6.479 Å (Wyckoff, Crystal Structures, volume 1, 1963; COD 9008989). The relaxed volume is 9.6% larger. In the measured cell, the relaxed fractional coordinates put every atom within 0.03 Å of its measured place."], "notes_on_the_results": {"notes": ["Relaxed K₂O₂ (its formula unit is taken as KO): space group Cmce, 8 atoms in the primitive cell, 20.93 Å³ per atom, 2.19 g/cm³", "Neighbours: K has 6 O (2 at 2.75, 2 at 2.80 and 2 at 2.82 Å). O has 1 O at 1.53 Å and 6 K (2 at 2.75, 2 at 2.80 and 2 at 2.82 Å). The shortest K–K distance is 3.48 Å.", "Formation energy: −0.925 eV per atom, from bcc K (space group Im-3m) and O₂ molecules.", "Magnetism: no moments survive from a start with parallel spins.", "Band gap (revPBE): 2.38 eV, indirect, from the zone-boundary point k = (0, 1, 0) to a point near k = (0, 0.31, 0). The least direct gap is 2.45 eV, at a point near k = (0, 0.32, 0). Here k is in the reciprocal axes of the conventional cell."]}, "run_times": {"this_calculation": ["revPBE single point, 2 runs (8 atoms): 5 s (72 k-points, spin-polarised) and 7 s (216 k-points) on 4 vCPUs (AMD EPYC).", "revPBE relaxation (8 atoms, 72 k-points, 6 steps): 6 s on 4 vCPUs (AMD EPYC).", "revPBE single point with band energies, 2 runs (8 atoms, 72 k-points): 5 s (bands at 25 k-points) and 6 s (bands at 80 k-points) on 4 vCPUs (AMD EPYC).", "Together these used 1.9 vCPU-minutes."]}}